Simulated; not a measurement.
{"title": "HF splitting its H–F bond, from starts over GeF and O, on bare rutile GeO₂(110) (after 1 HF)", "sort": "a cation's further halogenation", "process": "chemical etching, by neutral molecules or atoms in a vacuum, with no ions, light or solvent", "equation": "*GeF + HF(g) → *GeF–F + H (on 1 O)", "notation": "A star marks an atom that is bound to the rest of the solid, a dot a dangling bond, and (g) one molecule or atom in the gas. A cation is written with every halogen that touches it, shared ones included, and without its other anions, so that isn't its valence.", "surface": "bare rutile GeO₂(110). The surface had already been through *Ge + *O + HF(g) → *Ge–F + *O–H. Each earlier step gave the lowest such product that a search found, whatever its barrier.", "molecules": ["HF, hydrogen fluoride"], "series": [{"series": "A molecule parts over two of the surface's atoms (the etchant: HF; the proton's relay: none; the earlier steps: 1 × HF on one cation; the atoms to which its halves are drawn: a cation and O)", "what_changes": "the surface and its site", "here": "bare rutile GeO₂(110); Ge and O"}, {"series": "A molecule parts over two of the surface's atoms (the etchant: HF; the proton's relay: none; the surface: bare rutile GeO₂(110); the atoms to which its halves are drawn: Ge and O; the earlier steps' gas: HF)", "what_changes": "the number of earlier steps on that atom", "here": "1"}, {"series": "A molecule parts over two of the surface's atoms (the etchant: HX; the proton's relay: none; the surface: bare rutile GeO₂(110); the earlier steps: 1 × HX on one Ge; the atoms to which its halves are drawn: Ge and O)", "what_changes": "the halogen X", "here": "F"}], "method": {"slab": "The slab was cut from the bulk crystal, with 4 trilayers, of which the lowest 2 are held. Its back is bare and relaxed. For this record DFT relaxed all but the 72 held atoms of the slab's 146 (Ge₄₈HO₉₆F), in a periodic cell of 10.62 by 10.62 Å at 72° (1.07 nm²) that is 27.5 Å high. The cell's sides and the held atoms' places were set beforehand, with our DFT code, another plane-wave PAW code.", "dft": "Plane-wave PAW DFT in VASP 6.6.1, with a cutoff of 500 eV, the Γ point alone, Gaussian smearing of 0.01 eV and a dipole correction. Each gas is one molecule in a box, at the same cutoff. The PAW datasets are VASP's F_GW_new, Ge_d, H_GW and O_GW_new, whose projectors are applied in real space on slabs. Structures were converged on r²SCAN+rVV10's own forces, to 0.03 eV/Å unless a doubt says otherwise, by our optimiser, in which a learned potential only chooses the next point. Each energy is then a single point from a fresh start, with its total moment held at a whole number. Where a closed shell on a slab had orbitals that polarise easily, or a narrow gap, a start with opposed moments was tried too, and a triplet if that won, if the gap was narrow or, in r²SCAN+rVV10, if one atom had filled and empty levels close together. A molecule with a small gap was tried at other total moments. Other methods began from r²SCAN+rVV10's moments, and on a slab kept an open shell's total. The lowest state is given, and that search can miss a lower one. The values in HSE06-D3(BJ), rev-vdW-DF2 and RPBE are such single points on r²SCAN+rVV10's structures, and not those methods' own minima or saddles. RPBE has no dispersion term, so can put a state that dispersion binds, as it does a large adsorbed molecule, far too high. Short launches in RPBE start each run, seed its spins, and print the charges of r²SCAN+rVV10's orbitals, which they then hold still. Their energies and forces, of which VASP can warn, aren't used. HSE06's exact exchange is on VASP's coarser grid (PRECFOCK = Fast), which by an estimate puts about 1% of such cases off by 0.02 to 0.05 eV, or over 10% of a small value.", "search": "Paths were searched with the potential PET-MAD (PET-MAD-S 1.6, learned from r²SCAN without spin), with D3(BJ) added. From 6 choices of reacting atoms it relaxed 101 poses with the bonds half made, tried to climb from 10 of them to saddles, and drove the bonds from 26 other starts, and found 2 paths, repeats included. The choices were of these sorts: over two atoms that aren't bonded; over two bonded atoms. 2 of the lowest paths were then tried in DFT. The record gives one that runs downhill from the gas if there is one, and otherwise the lowest, preferring those without side reactions. Each saddle has a negative curvature in DFT, and was followed down on both sides. A lower path, or another reaction altogether, may exist. Any barrier between the gas and the path's start wasn't searched for in DFT. Beside those counts, a second search from 28 new starts, with another learned potential, offered DFT no further path.", "zero_point_terms": "They are harmonic, from the vibrations of 11 atoms at and around the reacting bonds, with all the others held. DFT's are from central differences of 0.03 Å, which soften the turning of an X–H, so that a free H₂'s or HF's reads up to about 200i cm⁻¹. "}, "known_errors": ["This sort of step hasn't been checked against measurements. Where 17 saddles from the same search were set against experiments, mostly for small molecules on silicon and metals, r²SCAN+rVV10's energy from the gas was off by 0.38 eV on average (70% of their mean size), and too low in 16. These checks, and any counts of repeated searches, are from calculations in our DFT code, another code. The quickest 26 of 28 steps that were searched afresh in both codes had the same sort of outcome, though in one a search found only a part of the path. Their r²SCAN+rVV10 barriers and other energies differed by a mean 0.018 eV (under 2%), and by at most 0.05 eV but for two reaction energies (0.13 and 0.28 eV), whose searches probably found different products. The other 2 weren't compared.", "In a random 44 steps with a whole barrier, a harder search from another seed moved that by a mean 0.04 eV (3%), and lowered no highest saddle by over 0.05 eV, but in two it found only a barrier 0.3 or 0.5 eV (5 or 48%) higher. Of eight with a partial or stray path, it lowered one by 1.05 eV (75% of those barriers' mean). Of 11 with no barrier, it gave a saddle in one. ", "Energies are electronic ones, extrapolated to no smearing, with no zero-point, thermal or entropy terms and no spin–orbit coupling. They hold for this slab and coverage, and the slab's size wasn't varied for this case.", "A surface that earlier steps prepared may not be in its lowest form. "], "doubts": ["Binding on this face changes with the number of layers. On the bare slab, split water is bound about 0.1 eV (7%) more weakly than with five or six.", "Some of these results are doubtful; see the notes after them."], "reacting_bonds": {"mechanism_searched": "The molecule's F goes to Ge. Its H is drawn towards O, but may end elsewhere.", "site_and_mechanism": "over two bonded atoms", "bonds_to_form": ["Ge115–F147"], "bonds_to_break": ["F147–H148"], "pairs_that_the_search_drew_together": ["O138–H148"], "bonds_free_to_break_or_stay": ["Ge115–O138"]}, "outcome": "One saddle was found on the path.", "values": [{"quantity": "barrier, with further reactions", "definition": "The energy of the saddle less that of the adsorbed complex. The path itself starts 0.57 eV above the latter, and no barrier between those two was calculated. It isn't that of the equation as written, since other bonds have changed too (in the saddle, O103–Ge115 parted or parting).", "eV": {"r²SCAN+rVV10": 1.34, "HSE06-D3(BJ)": 1.37, "rev-vdW-DF2": 1.08, "RPBE": 0.78}, "agreement": "The slab's 3 methods with dispersion span 0.29 eV, or 22% of r²SCAN+rVV10's value.", "zero_point_term_to_add_eV": {"r²SCAN+rVV10": -0.04}}, {"quantity": "saddle's energy from the gas, with further reactions", "definition": "The energy of the saddle less that of the reactants apart. It's negative where the saddle lies below the gas's level. It isn't that of the equation as written, since other bonds have changed too (in the saddle, O103–Ge115 parted or parting).", "eV": {"r²SCAN+rVV10": 0.38, "HSE06-D3(BJ)": 0.58, "rev-vdW-DF2": 0.32, "RPBE": 0.54}, "agreement": "The slab's 3 methods with dispersion agree on the sign, and span 0.26 eV, or 68% of r²SCAN+rVV10's value. RPBE, without dispersion, has the same sign as r²SCAN+rVV10.", "zero_point_term_to_add_eV": {"r²SCAN+rVV10": 0.05}}, {"quantity": "reverse barrier, with further reactions", "definition": "The energy of the saddle less that of the path's end. It isn't that of the equation as written, since other bonds have changed too (in the saddle, O103–Ge115 parted or parting; in the path's end, O103–Ge115 parted).", "eV": {"r²SCAN+rVV10": 0.26, "HSE06-D3(BJ)": 0.19, "rev-vdW-DF2": 0.27, "RPBE": 0.31}, "agreement": "The slab's 3 methods with dispersion span 0.08 eV, or 31% of r²SCAN+rVV10's value.", "zero_point_term_to_add_eV": {"r²SCAN+rVV10": -0.05}}, {"quantity": "adsorption energy", "definition": "The energy of the adsorbed complex less that of the reactants apart. It's negative where the gas binds, before it reacts. Only places near the reacting sites were searched.", "eV": {"r²SCAN+rVV10": -0.96, "HSE06-D3(BJ)": -0.78, "rev-vdW-DF2": -0.77, "RPBE": -0.25}, "agreement": "The slab's 3 methods with dispersion agree on the sign, and span 0.19 eV, or 20% of r²SCAN+rVV10's value. RPBE, without dispersion, has the same sign as r²SCAN+rVV10.", "zero_point_term_to_add_eV": {"r²SCAN+rVV10": 0.09}}, {"quantity": "reaction energy, with further reactions", "definition": "The energy of the path's end less that of the reactants apart. It's negative where the step releases energy. The product is the minimum in which this path ends, and may not be the lowest. It isn't that of the equation as written, since other bonds have changed too (in the path's end, O103–Ge115 parted).", "eV": {"r²SCAN+rVV10": 0.12, "HSE06-D3(BJ)": 0.4, "rev-vdW-DF2": 0.05, "RPBE": 0.23}, "agreement": "The slab's 3 methods with dispersion agree on the sign, and span 0.35 eV, or 292% of r²SCAN+rVV10's value. RPBE, without dispersion, has the same sign as r²SCAN+rVV10.", "zero_point_term_to_add_eV": {"r²SCAN+rVV10": 0.1}}], "notes": ["No rate is given, since the barrier or the vibrations that were calculated don't support one."], "states": {"about": "All of these are r²SCAN+rVV10's, unless a key names another method. An atom's number is its place in the cell, and a bonded neighbour is any atom within about 1.3 times the sum of the covalent radii, which at a saddle can be a mere contact. Energies count from the surface before the step, with any arriving gas far away. An imaginary wavenumber is from DFT's curvature along a direction that the optimiser's model gave, so its size is roughly a lower limit. Stiff vibrations are the harmonic ones above 1300 cm⁻¹, of the atoms around the reacting bonds alone. A slab's gap and edges are those of the whole thin slab at its k-points, surface states and underside included, so they aren't the material's own. Where a molecule has no bound empty level, its LUMO is a state of its box. The dipole is the whole cell's, and is positive where its positive end is on top. Bader's charges are from VASP's smooth valence density, in basins that critic2 found, and in tests lay up to 0.23 e from those of our DFT code (about 6% of Si's, and 10% of H's). ", "in_order": [{"state": "the surface before the step", "is": "a minimum", "lengths_Å": {"Ge115–O138": 1.88}, "bonded_neighbours_Å": {"Ge115": "F145 1.77, O133 1.88, O138 1.88, O127 1.91, O132 1.91, O103 1.97", "O138": "Ge120 1.84, Ge115 1.88, Ge126 1.94"}, "bader_charges_e": {"Ge115": 2.6, "O138": -1.26}, "gap_eV": {"r²SCAN+rVV10": 2.31, "HSE06-D3(BJ)": 3.54}, "band_edges_from_the_vacuum_eV": {"r²SCAN+rVV10": {"highest_filled": -8.2, "lowest_empty": -5.9}, "HSE06-D3(BJ)": {"highest_filled": -9.1, "lowest_empty": -5.55}}, "dipole_e_Å": 0.04}, {"state": "the arriving gas", "is": "a molecule of HF", "lengths_Å": {"F147–H148": 0.92}, "stiff_vibrations_per_cm": [4055], "bonded_neighbours_Å": {"F147": "H148 0.92", "H148": "F147 0.92"}, "bader_charges_e": {"F147": -0.77, "H148": 0.77}, "homo_lumo_gap_eV": {"r²SCAN+rVV10": 9.72, "HSE06-D3(BJ)": 10.73}}, {"state": "the adsorbed complex", "is": "a minimum off the path, the lowest that was found with the gas whole, which may lie at another site", "energy_eV": -0.96, "lengths_Å": {"F147–H148": 1.01, "F147–Ge116": 2.06, "H148–F145": 1.43}, "stiff_vibrations_per_cm": [2547], "bonded_neighbours_Å": {"Ge116": "O133 1.85, O104 1.86, O127 1.87, O128 1.87, O134 1.88, F147 2.06", "F145": "Ge115 1.87", "F147": "H148 1.01, Ge116 2.06", "H148": "F147 1.01"}, "bader_charges_e": {"Ge116": 2.57, "F145": -0.75, "F147": -0.76, "H148": 0.77, "sum over the atoms from the gas": 0.01}, "gap_eV": {"r²SCAN+rVV10": 2.33, "HSE06-D3(BJ)": 3.56}, "dipole_e_Å": 0.2, "other_bonds_since_the_reactants": "Ge116–F147 formed"}, {"state": "the path's start", "is": "a minimum", "energy_eV": -0.39, "lengths_Å": {"Ge115–F147": 4.42, "F147–H148": 0.94, "O138–H148": 3.5, "Ge115–O138": 1.89}}, {"state": "the saddle", "is": "a saddle", "energy_eV": 0.38, "lengths_Å": {"Ge115–F147": 2.32, "F147–H148": 1.03, "O138–H148": 2.61, "Ge115–O138": 1.88}, "angles_deg": {"H148–F147–Ge115": 102, "O138–Ge115–F147": 79}, "stiff_vibrations_per_cm": [2190], "bonded_neighbours_Å": {"Ge115": "F145 1.77, F147 2.32, O133 1.88, O138 1.88, O132 1.93, O127 1.93", "O138": "Ge120 1.86, Ge115 1.88, Ge126 1.99", "F147": "H148 1.03, Ge115 2.32", "H148": "F147 1.03"}, "bader_charges_e": {"Ge115": 2.56, "O138": -1.24, "F147": -0.78, "H148": 0.74, "sum over the atoms from the gas": -0.04}, "gap_eV": {"r²SCAN+rVV10": 2.24, "HSE06-D3(BJ)": 3.47}, "dipole_e_Å": 0.1, "other_bonds_since_the_reactants": "O103–Ge115 parted"}, {"state": "the path's end", "is": "a minimum", "energy_eV": 0.12, "lengths_Å": {"Ge115–F147": 1.83, "F147–H148": 1.43, "O138–H148": 2.61, "Ge115–O138": 1.96}, "stiff_vibrations_per_cm": [2847], "bonded_neighbours_Å": {"Ge115": "F145 1.83, F147 1.83, O133 1.96, O132 1.96, O138 1.96, O127 1.97", "O138": "Ge120 1.85, Ge126 1.94, Ge115 1.96", "F147": "Ge115 1.83", "H148": "O139 1.01"}, "bader_charges_e": {"Ge115": 2.58, "O138": -1.25, "F147": -0.72, "H148": 0.72, "sum over the atoms from the gas": -0.01}, "gap_eV": {"r²SCAN+rVV10": 2.23, "HSE06-D3(BJ)": 3.46}, "dipole_e_Å": 0.19, "other_bonds_since_the_reactants": "O139–H148 formed, and O103–Ge115 parted"}]}, "structures": {"about": "Positions in Å of the reacting groups and the atoms that hold them, with the vacuum along +z. The minima and saddles are r²SCAN+rVV10's. The slab is periodic in its plane, so two bonded atoms may be printed a cell apart.", "the path's start": "O103 8.80 2.51 14.74; Ge115 8.78 2.54 16.72; Ge120 6.45 0.85 16.45; Ge126 9.42 -0.81 16.85; O127 9.29 4.38 16.62; O132 6.88 2.63 16.62; O133 10.67 2.46 16.73; O138 8.26 0.73 16.73; O139 10.60 0.03 17.92; F145 8.65 2.73 18.47; F147 10.19 0.63 20.45; H148 10.32 0.43 19.54", "the saddle": "O103 8.80 2.51 14.68; Ge115 8.78 2.55 17.31; Ge120 6.49 0.89 16.47; Ge126 9.43 -0.85 16.82; O127 9.26 4.34 16.76; O132 6.92 2.66 16.77; O133 10.62 2.45 16.93; O138 8.29 0.77 16.93; O139 10.70 -0.11 17.92; F145 8.26 3.27 18.84; F147 9.56 1.46 19.19; H148 10.12 0.69 18.79", "the path's end": "O103 8.80 2.52 14.65; Ge115 8.80 2.52 17.56; Ge120 6.52 0.88 16.48; Ge126 9.40 -0.86 16.78; O127 9.27 4.30 16.88; O132 6.96 2.62 16.90; O133 10.64 2.42 16.90; O138 8.32 0.74 16.88; O139 10.71 -0.13 17.95; F145 8.17 3.44 19.00; F147 9.43 1.59 19.00; H148 10.26 0.49 18.61"}, "notes_on_the_results": {"doubts": ["The path's start lies 0.57 eV above the adsorbed complex. No path up to it was converged, so a higher saddle may lie there.", "By the saddle, O103–Ge115 parted too. The search didn't ask for that, and the energies include it."]}, "run_times": ["search for the lowest product with the learned potential PET-MAD and D3(BJ), 2 runs (146 to 148 atoms): 305 to 874 s each on 16 vCPUs (AMD EPYC, Intel Xeon).", "r²SCAN+rVV10 relaxation in VASP, with the learned potential PET-MAD choosing the steps, 7 runs (144 to 148 atoms): 614 to 1,266 s each on 32 vCPUs (AMD EPYC, Intel Xeon).", "r²SCAN+rVV10 single point in VASP, after a rough start in RPBE, 10 runs (144 to 148 atoms): 496 to 778 s each on 32 vCPUs (AMD EPYC, Intel Xeon).", "r²SCAN+rVV10 relaxation of a molecule in VASP, with the learned potential PET-MAD choosing the steps (2 atoms): 112 s on 8 vCPUs (AMD EPYC).", "r²SCAN+rVV10 single point of a molecule in VASP, after a rough start in RPBE (2 atoms): 94 s on 8 vCPUs (AMD EPYC).", "relaxations with the learned potential PET-MAD and D3(BJ) (146 atoms): 218 s on 8 vCPUs (Intel Xeon).", "search for the step's paths with the learned potential PET-MAD and D3(BJ) (148 atoms): 7,734 s on 16 vCPUs (AMD EPYC).", "starts for a second search with the learned potential PET-MAD and D3(BJ) (148 atoms): 300 s on 8 vCPUs (Intel Xeon).", "searches for saddles and their ends with a learned potential, and not DFT (148 atoms): 91 s on one shared H100.", "r²SCAN+rVV10 search for saddles and their ends in VASP, with the learned potential PET-MAD choosing the steps (148 atoms): 7,483 s on 32 vCPUs (AMD EPYC).", "rev-vdW-DF2 single point of a molecule in VASP, after a rough start in RPBE (2 atoms): 34 s on 8 vCPUs (AMD EPYC).", "RPBE single point of a molecule in VASP, after a rough start in RPBE (2 atoms): 20 s on 8 vCPUs (AMD EPYC).", "HSE06-D3(BJ) single point of a molecule in VASP, after a rough start in RPBE (2 atoms): 30 s on 8 vCPUs (AMD EPYC).", "rev-vdW-DF2 single point in VASP, after a rough start in RPBE, 4 runs (146 to 148 atoms): 463 to 797 s each on 16 vCPUs (AMD EPYC, Intel Xeon).", "RPBE single point in VASP, after a rough start in RPBE, 4 runs (146 to 148 atoms): 440 to 565 s each on 16 vCPUs (AMD EPYC, Intel Xeon).", "HSE06-D3(BJ) single point in VASP, after a rough start in RPBE, 4 runs (146 to 148 atoms): 895 to 1,230 s each on 32 vCPUs (AMD EPYC, Intel Xeon).", "r²SCAN+rVV10 force constants by finite differences in VASP, 4 runs (146 to 148 atoms): 9,541 to 16,862 s each on 32 vCPUs (AMD EPYC, Intel Xeon).", "r²SCAN+rVV10 force constants by finite differences in VASP (2 atoms): 263 s on 8 vCPUs (AMD EPYC)."]}